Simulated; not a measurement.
{"formula": "NaClO2", "space_group": "C2/c", "property": "orbital make-up of the electronic states", "method": {"name": "r²SCAN, with Löwdin's projections of the states", "program": "our DFT code", "known_error": "In our tests on 61 crystals, our DFT code and VASP agreed within 0.05 eV on a centre and 1 point on a share nine times in ten, but another choice of orbitals often changes a share by 10 to 60% of itself, and typically moves a centre by 0.1 eV, or by 0.3 for an early metal's d and 0.7 for a metal's p."}, "notes": ["Our DFT code projects the states on free atoms' orbitals, made orthogonal by Löwdin's method, and our own script averages over energy, so counts and shares are approximate.", "A shell's centre is the mean energy of the middle 80% of its filled states, over all its element's atoms, and its marks are the means around their 10% and 90% points. Its count includes its share of the bonds, so a formally empty shell has one too.", "What a shell has below the lowest energy that is counted, as in the 2s bands of N, O and F, is left out, so its count can be short.", "Energies are from the valence-band top, and states are counted down to −12 eV. A shell may have gaps between its marks, so its centre is a mean and needn't be a level. Weight in a distant band can pull a mark far out, and the centre too.", "The shares of the highest filled and the lowest empty state are means over any states that are degenerate with them. Those within 0.3 eV can differ, since a flatter band nearby can outweigh that state.", "The rest of the states lies in shells that aren't named, such as most elements' outer s, or in no orbital, as between the atoms. Most metals' empty p shells aren't projected on, so their neighbours' counts and shares take in part of that weight.", "The remaining notes are on the crystal's structure and ground state.", "The gap in r²SCAN is typically 20 to 30% too narrow, by our tests."], "structure": {"cell": {"a": 6.517, "b": 6.386, "c": 6.43, "beta": 118.31}, "sites": [["Na", "4e", 0, 0.1294, 0.25], ["Cl", "4e", 0, 0.649, 0.25], ["O", "8f", 0.136, 0.2069, 0.6583]], "relaxed_in": "r²SCAN", "starting_structure": "a calculated one from the Materials Project"}, "values": {"filled_shells": {"Cl 3p": {"electrons_per_atom": 3.5, "centre_eV": -5.91, "lower_mark_eV": -7.7, "upper_mark_eV": -0.3}, "O 2p": {"electrons_per_atom": 4.7, "centre_eV": -3.74, "lower_mark_eV": -7.5, "upper_mark_eV": -0.9}}, "shares_within_0.3_eV_of_the_valence_band_top_percent": {"O 2p": 61, "Cl 3p": 36, "the rest": 3}, "shares_within_0.3_eV_of_the_conduction_band_bottom_percent": {"Cl 3p": 40, "O 2p": 31, "the rest": 29}, "shares_of_the_highest_filled_state_percent": {"O 2p": 62, "Cl 3p": 36, "the rest": 2}, "shares_of_the_lowest_empty_state_percent": {"Cl 3p": 51, "O 2p": 30, "the rest": 19}}, "ground_state": {"method": "r²SCAN", "program": "our DFT code", "energy_above_hull_meV_per_atom": 339, "magnetic_order": "none"}, "run_times": {"this_property": ["Our DFT code, r²SCAN single point with density of states (8 atoms, 180 k-points, 1,690-point k-mesh for the density of states): 10 s on 16 vCPUs (AMD EPYC)."]}}